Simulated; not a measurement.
{"formula": "Mg2NiGe2", "space_group": "C2/m", "property": "Bader charges", "method": {"name": "r²SCAN, with Bader's analysis of the density", "program": "our DFT code", "known_error": "In our tests on over 100 crystals, our DFT code's and VASP's mean charges of an element differed by 0.01 e in the median, and by about 0.3 e at most, in perchlorates, where our DFT code's match a calculation with all the electrons."}, "notes": ["Sites are numbered by element in the order of the structure's list, and are given only where an element's atoms differ by 0.05 e or more.", "A Bader charge is not an oxidation state: in a salt it's usually smaller, and in an alloy it also counts how the atoms share the space.", "Our own script averages the atoms' charges, and gives any maximum of the density on a bond between two like atoms of a non-metal or metalloid to those atoms.", "Electrons between the atoms, as in an electride, count as an atom's unless the density has a maximum there."], "structure": {"cell": {"a": 9.656, "b": 4.084, "c": 9.574, "beta": 117.2}, "sites": [["Mg", "4i", 0.0037, 0, 0.3297], ["Mg", "4i", 0.1877, 0, 0.1096], ["Ni", "4i", 0.2776, 0, 0.6482], ["Ge", "4i", 0.3503, 0, 0.4364], ["Ge", "4i", 0.4788, 0, 0.1211]], "relaxed_in": "r²SCAN", "starting_structure": "a calculated one from the Alexandria database"}, "values": {"mean_charges_e": {"Mg": 1.61, "Ni": -0.78, "Ge": -1.21}, "charges_of_unlike_sites_e": {"Ge1": -0.78, "Ge2": -1.65}, "mean_basin_volumes_Å3": {"Mg": 6.4, "Ni": 17.9, "Ge": 26.6}}, "ground_state": {"method": "r²SCAN", "program": "our DFT code", "energy_above_hull_meV_per_atom": 37, "magnetic_order": "none"}, "run_times": {"this_property": ["Our DFT code, r²SCAN single point with Bader charges (10 atoms, 540 k-points): 17 s on 16 vCPUs (AMD EPYC)."]}}